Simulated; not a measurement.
{"formula": "Zn2InGa2", "space_group": "P4/mbm", "property": "optical response and colour of a metal", "method": {"name": "r²SCAN", "program": "dft", "known_error": "In our tests on 21 metals, its reflectance near 633 nm missed the measured one by 4 percentage points in the median, but by 19 to 28 in copper, TiN and AuAl₂, and in an earlier test by 38 in VN."}, "notes": ["The spectrum is that of independent particles, without local fields or spin–orbit coupling. The free electrons' damping isn't calculated, but taken as 0.1 eV. The transitions between bands are smeared by 0.1 eV, and their lifetimes, which would smooth peaks and dips, are left out.", "A reflectance is a flat surface's at normal incidence, and the colour is that of its mirror reflection in daylight. They and ε are means over polarisations. The film is free-standing and has that mean ε, and the sunlight is AM1.5G. The sphere is far smaller than the wavelength, and a value for a range is a mean over photon energy.", "The lowest plasmon is taken as the first energy at which ε₁ rises through zero with an ε₂ under 2, or under 5 if that zero is sharp. The strongest peak of energy loss can lie far higher. Over 8 eV ε₁ often grazes zero, so the plasmon can be many eV wide, and another zero could have counted. Its energy hasn't been tested against measurement."], "caution": "The crystal's structure or ground state is in some doubt; see the notes after the results.", "structure": {"cell": {"a": 7.762, "c": 3.06}, "sites": [["Zn", "4g", 0.1212, 0.6212, 0], ["In", "2a", 0, 0, 0], ["Ga", "4h", 0.3236, 0.8236, 0.5]], "relaxed_in": "r²SCAN", "starting_structure": "a calculated one from the Alexandria database"}, "values": {"unscreened_plasma_energy_of_free_electrons_eV": 10.09, "least_unscreened_plasma_energy_over_polarisations_eV": 9.59, "polarisation_of_plasmon_and_onset": "along c", "lowest_plasmon_eV": 12.36, "interband_onset_eV": null, "reflectance_percent": {"450 nm": 93, "550 nm": 93, "633 nm": 93, "650 nm": 93}, "permittivity_at_633_nm": {"ε1": -49, "ε2": 13}, "interband_ε2": {"0.5 eV": 273, "0.75 eV": 108, "1 eV": 53, "1.25 eV": 35, "1.5 eV": 22, "2 eV": 11, "3 eV": 3.5, "5 eV": 0.92}, "plasmonic_quality_−ε1/ε2_at_633_nm": 3.9, "colour_CIELAB": {"L*": 97, "a*": 0, "b*": 0, "C*": 0}, "sunlight_absorbed_by_an_opaque_piece_percent": 6, "daylight_through_a_10_nm_film_percent": 12, "width_of_hyperbolic_range_eV": 0.0, "absorption_of_a_small_sphere_in_water_um2_per_um3": {"400 to 700 nm": 2.3, "700 to 1350 nm": 0.5}, "mean_interband_ε2_from_800_to_2500_nm": 79}, "ground_state": {"method": "r²SCAN", "program": "dft", "energy_above_hull_meV_per_atom": 134, "magnetic_order": "none"}, "notes_on_the_results": {"notes": ["The free electrons' plasma energy is 10.09 eV (9.6 across c and 11.0 along c). The plasmon is given for light polarised along c, where the crystal conducts best. With the transitions between bands, the lowest plasmon lies at 12.36 eV, where that polarisation's ε₁ rises through zero and ε₂, with the free electrons' part, is 0.24.", "For light polarised along c, the ε₂ of the transitions between bands is already over 1 at 0.3 eV, the lowest energy that is looked at, so no onset is given. But it falls under 1 higher up. Counting only energies below 5 eV, it stays there longest from 3.54 eV, and that stretch lasts up to 20 eV, as far as is looked. A clear window, in which it stays under 1 just above the plasmon, is looked for only where the plasmon lies under 5 eV.", "At 633 nm, depending on the polarisation, it reflects 91% across c and 97% along c, a contrast of 5 points by the unrounded values.", "The absorption of a small sphere of it in water has no strong, clear peak between 0.5 and 5 eV, but rises to 40 μm² per μm³ by 5 eV. The sphere's plasmon needs ε₁ near −3.5 and a small ε₂.", "The remaining notes are on the crystal's structure and ground state.", "Started from a learned potential's guess instead, DFT relaxes the crystal into another form, with space group P4/mbm and 18.60 Å³ per atom, which is 6 meV per atom lower, and which the energy above the hull doesn't count."]}, "run_times": {"this_property": ["r²SCAN single point with independent-particle optics (10 atoms, 350 k-points, 175-point k-mesh for the optics, 120 bands, k·p interpolation between the k-points): 2.2 min on 4 vCPUs (Intel Xeon)."]}}